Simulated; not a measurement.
{"formula": "Ra4LaIr3O12", "space_group": "C2/m", "property": "band gap", "method": {"name": "HSE06, without phonons or spin–orbit coupling", "program": "The DFT code (and the DFT code for the ground state's spin–orbit coupling)", "known_error": "In our one test on a magnet of a 4d or 5d metal HSE06's gap was about 2 eV wider than the measured one, and in 44 magnetic insulators of 3d metals it missed by 0.7 eV on average."}, "notes": ["HSE06's band edges were sought on its k-mesh, at points where the ground state's bands lie at or near their edges, and where its own levels pointed to a narrower gap. So a place that symmetry doesn't fix is usually taken from those bands, and is only rough.", "HSE06 with spin–orbit coupling isn't set up here for magnets.", "Spin–orbit coupling, which is left out, may change this gap.", "An atomic sphere holds only a third to three quarters of a 4d or 5d ion's spin.", "Coordinates of k are in the reciprocal axes of the conventional cell.", "The remaining notes are on the crystal's structure and ground state.", "Nearly all the compounds of Ra from which the hull is built are copies of like elements' compounds, so a missing competing phase is likelier than usual.", "The ground state's two gaps alone don't show whether spin–orbit coupling has inverted the bands.", "The magnetic orders were compared without spin–orbit coupling, which is strong on Ir, and can change which is lowest.", "r²SCAN can choose the wrong magnetic order, or give one to a crystal that really has none."], "caution": "Some of these results are doubtful; see the notes after them.", "structure": {"cell": {"a": 10.399, "b": 6.089, "c": 10.602, "beta": 109.31}, "sites": [["Ra", "4i", 0.1295, 0, 0.3904], ["Ra", "4i", 0.2843, 0, 0.8516], ["La", "2a", 0, 0, 0], ["Ir", "2d", 0, 0.5, 0.5], ["Ir", "4i", 0.4173, 0, 0.2475], ["O", "4i", 0.2286, 0, 0.1378], ["O", "4i", 0.3881, 0, 0.6243], ["O", "8j", 0.044, 0.2693, 0.863], ["O", "8j", 0.1133, 0.2648, 0.6243]], "relaxed_in": "r²SCAN", "starting_structure": "a guess, made by putting other elements into another crystal's structure, with its cell estimated from like compounds, by learned potentials and a fit to DFT's volumes"}, "values": {"band_gap_eV": 1.29, "gap_type": "indirect, but nearly direct", "valence_top_at": "zone-boundary point k = (1, 0, −0.5)", "conduction_bottom_at": "near k = (0, 0.39, 0.48)", "least_direct_gap_eV": 1.31, "least_direct_gap_at": "near k = (0, 0.39, 0.48)", "band_gap_with_spin_orbit_eV": null, "sizes_of_the_largest_moments_within_atomic_spheres_μB": {"Ir": 0.61, "O": 0.12}}, "ground_state": {"method": "r²SCAN", "program": "The DFT code, and the DFT code for spin–orbit coupling, in r²SCAN's locally collinear form", "energy_above_hull_meV_per_atom": 0, "band_gap_eV": 0.13, "band_gap_with_spin_orbit_eV": 0.21, "magnetic_order": "antiferromagnetic"}, "notes_on_the_results": {"notes": ["HSE06 can hold up moments and open a false gap in a compound of a 4d or 5d metal that is really a metal, as many ruthenates and molybdates are.", "The remaining notes are on the crystal's structure and ground state.", "Against the structure on which the magnetic orders were first compared, the lowest one's relaxation strains the crystal by up to 1.0% and shifts atoms by up to 0.08 Å.", "The two runs' gaps are 0.21 eV with the coupling and 0.14 eV without it. The gap with the coupling is given as it stands, so its difference from the ground state's own gap includes the change of PAW data. The spins' common axis was held where it started, and another may be lower in energy.", "With spin–orbit coupling, Ir's spin density can point many ways within each atom, and r²SCAN has no unique form for that. The run with it takes the locally collinear form, which follows the spin's direction at each point. The gap and Ir's spin can depend strongly on that choice, and on the code. The projected form, which is the DFT code's default and takes only the spin along one axis, tends to give narrower gaps, and the multicollinear form wider ones. None is known to be the most accurate."]}, "run_times": {"this_property": ["HSE06 single point with band energies, 2 runs (20 atoms, 18 k-points, spin-polarised): 2.8 min (bands at 9 k-points) and 3.4 min (bands at 14 k-points) on 32 vCPUs (Intel Xeon)."]}}